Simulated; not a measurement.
{"formula": "PtAl", "space_group": "P2_13", "property": "barrier to an atom's migration", "of": {"atom": "Al", "mechanism": "interstitial", "path": "the easiest"}, "method": {"name": "r²SCAN in a supercell, on paths from nudged elastic bands in the learned potential PET-MAD", "program": "The DFT code, with UPET 0.3.1 and ASE 3.30 for the paths", "known_error": "For self-interstitials in our tests, plain r²SCAN was within 0.06 eV of the measured barrier in four pure metals, and 0.8 eV above it in platinum."}, "notes": ["The barrier is the least energy, above the lowest form of one isolated interstitial, at which the hops that were found join into an endless path. The energy to make the interstitial, its binding to other defects, and zero-point motion are left out.", "The supercell has 64 atoms and repeats every 9.8 Å, with the crystal's lattice held. The interstitial is neutral, since the crystal is a metal.", "The potential's own figures and the hops' lengths come from structures that the learned potential PET-MAD relaxed and DFT didn't. The potential was trained on r²SCAN.", "The search follows a limited number of forms and hops, and can miss a lower path.", "Fixed settings of the search for hops, unless a run says otherwise: BFGS relaxes the defect's forms to 0.015 eV/Å or for 150 steps, whichever comes first. Each hop is first relaxed halfway along, in up to 5 of the roomiest ways past the atoms in between. Only hops that may bear on a barrier, and a few more, get a band, by one of those ways. Another way gets one only if its middle lies below that band's top, so a lower way can be missed. A band starts with 5 to 9 images between its ends, and has springs of 1 eV/Å² and the improved tangent. FIRE moves it to 0.3 eV/Å or for 25 steps, and then, with its top image climbing and looser limits for the others, to 0.04 eV/Å or for 80 steps. A band that passes a resting place is split there. A top image that hasn't settled is then moved on its own, by BFGS. A hop is given up if its ends relax to other places, if over 0.12 eV/Å is left on its top image, or if an atom jumps over 2.2 Å between images. In a larger cell BFGS relaxes each form and saddle to 0.01 eV/Å or for 110 steps, with a saddle kept from moving along its unstable mode, or along its band if none is found. It counts as lost there if its fastest atom's distance to one of its 4 nearest neighbours changes by over 0.3 Å. Any band still running 120 minutes into the search is stopped, and so is any relaxation at 180 minutes.", "Fixed settings of the denser bands in PET-MAD: up to 12 hops that still have no saddle, and may decide the easiest path or the barrier that was asked for, get such bands from two starts, and keep the lower. Those have 7 to 35 images between their ends, whatever number the run has set, and springs of 5 eV/Å². FIRE moves them whole for up to 250 steps, and only then do their top images climb, by BFGS. They are given up 220 minutes into the search, and in this potential the search's other two limits on time are 180 minutes longer than usual.", "Fixed settings of DFT's correction of a hop: it takes up to 10 quasi-Newton steps, which start from the potential's force constants and move no atom over 0.2 Å. They end once the next is predicted to change the energy by under 0.02 eV, or 0.06 after the last that is allowed, and that change is added. A saddle whose first forces reach 0.15 eV/Å (rms) is also tested by a step off it, if any step is left.", "The values leave out spin–orbit coupling."], "caution": "The crystal's structure or ground state is in some doubt; see the notes after the results.", "structure": {"cell": {"a": 4.879}, "sites": [["Pt", "4a", 0.0951, 0.0951, 0.0951], ["Al", "4a", 0.4059, 0.4059, 0.4059]], "relaxed_in": "r²SCAN", "starting_structure": "a calculated one from the Materials Project"}, "values": {"barrier_eV": 0.14, "path_crosses_the_crystal": "in all three directions", "hops_calculated_in_DFT": [{"between": "two like interstitial sites", "atoms_move_by_Å": [1.93, 1.92], "saddle_above_the_lowest_form_eV": 0.14}], "neighbours_of_the_atom_that_moves_farthest": {"at_the_limiting_saddle": "4 Pt at 2.29 to 2.56 Å and 3 Al at 2.37 to 2.48 Å", "nearest_other_atom_there": "Pt at 2.83 Å", "nearest_Pt_there_had_they_not_moved": "1.94 to 2.66 Å", "nearest_Pt_when_it_is_on_its_lattice_site": "7 at 2.61 Å"}, "by_the_learned_potential_alone": {"barrier_without_size_correction_eV": 0.15, "energies_along_the_limiting_hop_without_size_correction_eV": [0.0, 0.08, 0.12, 0.14, 0.15, 0.07, 0.0], "limiting_hop_bows_by_Å": 0.0}}, "ground_state": {"method": "r²SCAN", "program": "dft", "energy_above_hull_meV_per_atom": 0, "magnetic_order": "none"}, "notes_on_the_results": {"notes": ["As the potential relaxes it in this supercell, without DFT, the interstitial is at (0.23, 0.27, 0.73), with 4 Pt at 2.32 to 2.53 Å and 3 Al at 2.40 Å.", "For the interstitial, DFT's energy is that of a structure which the potential relaxed and DFT didn't, since DFT's forces on it were already small.", "The barrier isn't corrected for the strain between the defect and its periodic copies, which is often worth 0.1 eV. The potential's correction, from a cell of 256 atoms (16.9 Å), wasn't applied, since it would cancel over half of the barrier: it is −0.10 eV. With the larger cell's energies, the potential's own barrier would go from 0.15 to 0.05 eV. No elastic band was run there, and its forms and saddles were only relaxed again, so one of them may have turned into another.", "On the potential's interstitial and saddle, r²SCAN found forces of 0.08 eV/Å (rms). Relaxing the saddle in r²SCAN moved atoms by up to 0.03 Å. That took 1 step for the saddle.", "Of 5 candidate hops, the potential has a finished band for each. With no correction for the cell's size, it has the limiting hop's top at 0.15 eV. The lowest hop that this calculation left to the potential is one of 3.55 Å, with its top at 0.65 eV.", "In the supercell the potential has 0.15 eV for the saddle that limits its own easiest path, and on the same structures, with no atom moved, a second potential, PET-OMat, has 0.26 eV.", "The remaining notes are on the crystal's structure and ground state.", "Learned potentials relaxed some other structures of this formula and put them higher, and DFT didn't calculate them, so one may still be lower.", "Spin–orbit coupling takes the ground state's density of states at the Fermi level from 0.14 to 0.17 per eV per atom."]}, "run_times": {"this_property": ["The learned potential PET-MAD, relaxations and nudged elastic bands for an interstitial's hops, then single points of the smaller cell in PET-OMat (65 atoms, at least 5 paths, minima and saddles relaxed again with 257 atoms): 6.0 min on 16 vCPUs (Intel Xeon).", "The learned potential PET-MAD, finite-difference Hessian to precondition DFT's steps, 2 runs (65 atoms): 53 to 54 s each on 4 vCPUs (AMD EPYC).", "r²SCAN single point, 3 runs (65 atoms, 54 k-points): 79 s to 3.0 min each on 16 vCPUs (Intel Xeon), summing to 6.5 min.", "Together these used 3.4 vCPU-hours."]}}